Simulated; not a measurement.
{"formula": "Zn4V2O9", "space_group": "P2_1", "property": "effective masses", "method": {"name": "r²SCAN without spin–orbit coupling or phonons, as the bare bands' conductivity masses, averaged over each edge's carriers at 300 K", "program": "The DFT code and BoltzTraP2 26.3.1"}, "notes": ["A carrier's mass is the harmonic mean over directions.", "The distance to the next band is the least at one k-point, among the states within 0.1 eV of the edge.", "Values are capped at 50 mₑ. A heavier mass is only rough, and the interpolation's noise can make it far too light.", "Coordinates of k are in the reciprocal axes of the conventional cell.", "The remaining notes are on the crystal's structure and ground state.", "In our tests on thirteen oxides of pentavalent V, the gap in r²SCAN was from 13% narrower than the measured one to 30% wider, and more often wider."], "caution": "Some of these results are doubtful; see the notes after them.", "structure": {"cell": {"a": 9.668, "b": 8.135, "c": 10.326, "beta": 117.27}, "sites": [["Zn", "2a", 0.0635, 0, 0.2366], ["Zn", "2a", 0.0664, 0.3882, 0.2273], ["Zn", "2a", 0.1936, 0.7517, 0.0823], ["Zn", "2a", 0.2518, 0.0068, 0.7402], ["Zn", "2a", 0.2607, 0.3816, 0.7376], ["Zn", "2a", 0.285, 0.7031, 0.3885], ["Zn", "2a", 0.3976, 0.4536, 0.2069], ["Zn", "2a", 0.4403, 0.0301, 0.2824], ["V", "2a", 0.0425, 0.7037, 0.5565], ["V", "2a", 0.144, 0.1748, 0.0035], ["V", "2a", 0.3598, 0.1894, 0.5202], ["V", "2a", 0.4678, 0.6776, 0.9696], ["O", "2a", 0.0115, 0.1824, 0.0794], ["O", "2a", 0.0581, 0.878, 0.6616], ["O", "2a", 0.0796, 0.5307, 0.6683], ["O", "2a", 0.0716, 0.3144, 0.8707], ["O", "2a", 0.131, 0.1964, 0.6013], ["O", "2a", 0.1377, 0.9768, 0.9455], ["O", "2a", 0.1848, 0.718, 0.5096], ["O", "2a", 0.1863, 0.1892, 0.3658], ["O", "2a", 0.2214, 0.5411, 0.2342], ["O", "2a", 0.2591, 0.8911, 0.2555], ["O", "2a", 0.3205, 0.2277, 0.1486], ["O", "2a", 0.3456, 0.195, 0.8852], ["O", "2a", 0.3461, 0.6294, 0.0454], ["O", "2a", 0.3825, 0.3713, 0.6076], ["O", "2a", 0.3972, 0.0253, 0.6404], ["O", "2a", 0.4154, 0.8555, 0.878], ["O", "2a", 0.4482, 0.5263, 0.8454], ["O", "2a", 0.4987, 0.1765, 0.4597]], "relaxed_in": "r²SCAN", "starting_structure": "a measured one from the Crystallography Open Database"}, "values": {"electron_mass_mₑ": 4.3, "electron_masses_by_direction_mₑ": {"along b": 2.3, "at 27° from the normal to the ab plane": 4.4, "at 27° from a": 25}, "electron_density_of_states_mass_mₑ": 5.3, "effective_density_of_conduction_states_at_300_K_per_cm3": 3.1e+20, "conduction_bottom_at": "near k = (0.2, 0, −0.3)", "distance_to_the_next_conduction_band_eV": 0.11, "hole_mass_mₑ": 3.1, "hole_masses_by_direction_mₑ": {"along b": 1.1, "at 3° from c": 16, "at 3° from the normal to the bc plane": "over 50"}, "hole_density_of_states_mass_mₑ": 5.9, "effective_density_of_valence_states_at_300_K_per_cm3": 3.6e+20, "valence_top_at": "zone-boundary point k = (0.5, 0, 0)", "distance_to_the_next_valence_band_eV": 0.0}, "ground_state": {"method": "r²SCAN", "program": "dft", "energy_above_hull_meV_per_atom": 8, "magnetic_order": "none"}, "notes_on_the_results": {"notes": ["Holes, whose edge lies at the zone-boundary point k = (0.5, 0, 0): 1.14 mₑ along b, 15.7 at 3° from c and 61 at 3° from the normal to the bc plane, with a harmonic mean of 3.14. Their density-of-states mass, with all bands and valleys, is 5.93 mₑ. At the edge's own wavevector, the next band lies 0.06 eV lower. Among the states within 0.1 eV of the edge, that vertical distance falls to zero."], "on_the_method": {"known_error": "We have no test on bands as narrow as its electrons' and holes', whose masses depend strongly on the functional, and whose real carriers often hop as small polarons."}}, "run_times": {"this_property": ["r²SCAN single point with band energies, 6 runs (60 atoms, 16 k-points): from 14 s (bands at 2 k-points) to 4.5 min (bands at 320 k-points) on 16 vCPUs (AMD EPYC), summing to 17 min.", "BoltzTraP2, band interpolation and Boltzmann transport (60 atoms, 16 bands, 503 irreducible k-points): 7 s on 4 vCPUs (AMD EPYC).", "Together these used 4.5 vCPU-hours."]}}